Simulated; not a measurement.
{"formula": "Ba4PCl5", "space_group": "Immm", "property": "orbital make-up of the electronic states", "method": {"name": "r²SCAN+rVV10, with Löwdin's projections of the states", "program": "our DFT code", "known_error": "In our tests on 61 crystals, our DFT code and VASP agreed within 0.05 eV on a centre and 1 point on a share nine times in ten, but another choice of orbitals often changes a share by 10 to 60% of itself, and typically moves a centre by 0.1 eV, or by 0.3 for an early metal's d and 0.7 for a metal's p."}, "notes": ["Our DFT code projects the states on free atoms' orbitals, made orthogonal by Löwdin's method, and our own script averages over energy, so counts and shares are approximate.", "A shell's centre is the mean energy of the middle 80% of its filled states, over all its element's atoms, and its marks are the means around their 10% and 90% points. Its count includes its share of the bonds, so a formally empty shell has one too.", "Energies are from the valence-band top, and states are counted down to −17 eV. A shell may have gaps between its marks, so its centre is a mean and needn't be a level. Weight in a distant band can pull a mark far out, and the centre too.", "The shares of the highest filled and the lowest empty state are means over any states that are degenerate with them. Those within 0.3 eV can differ, since a flatter band nearby can outweigh that state.", "The rest of the states lies in shells that aren't named, such as most elements' outer s, or in no orbital, as between the atoms. Most metals' empty p shells aren't projected on, so their neighbours' counts and shares take in part of that weight.", "The empty d shell of Ba is projected on for the shares, and not for the counts.", "The d shell of Ba is wide enough to take in part of the neighbours' states, so its weight in the filled states can be too high.", "These states are calculated without spin–orbit coupling, which would split Ba 5p.", "The remaining notes are on the crystal's structure and ground state.", "The gap of a halide in r²SCAN+rVV10 is typically 25 to 35% too narrow, by our tests."], "structure": {"cell": {"a": 4.746, "b": 8.487, "c": 17.508}, "sites": [["Ba", "4g", 0, 0.2512, 0], ["Ba", "4i", 0, 0, 0.3131], ["P", "2c", 0.5, 0.5, 0], ["Cl", "2b", 0, 0.5, 0.5], ["Cl", "8l", 0, 0.258, 0.1753]], "relaxed_in": "r²SCAN+rVV10", "starting_structure": "a calculated one from the Alexandria database"}, "values": {"filled_shells": {"Ba 5p": {"electrons_per_atom": 6.0, "centre_eV": -13.1, "lower_mark_eV": -13.5, "upper_mark_eV": -12.6}, "P 3p": {"electrons_per_atom": 5.0, "centre_eV": -0.37, "lower_mark_eV": -0.7, "upper_mark_eV": -0.1}, "Cl 3p": {"electrons_per_atom": 5.8, "centre_eV": -4.16, "lower_mark_eV": -4.8, "upper_mark_eV": -3.6}}, "shares_within_0.3_eV_of_the_valence_band_top_percent": {"P 3p": 69, "Ba 5d": 23, "Cl 3p": 2, "the rest": 6}, "shares_within_0.3_eV_of_the_conduction_band_bottom_percent": {"Ba 5d": 89, "P 3p": 1, "Cl 3p": 1, "the rest": 9}, "shares_of_the_highest_filled_state_percent": {"P 3p": 74, "Ba 5d": 20, "Cl 3p": 1, "the rest": 4}, "shares_of_the_lowest_empty_state_percent": {"Ba 5d": 88, "Cl 3p": 1, "the rest": 11}}, "ground_state": {"method": "r²SCAN+rVV10", "program": "our DFT code", "energy_above_hull_meV_per_atom": 53, "magnetic_order": "none"}, "notes_on_the_results": {"notes": ["The highest energy at which Ba 5p holds most of the states is −12.58 eV, and the next band begins 4.85 eV above that."]}, "run_times": {"this_property": ["Our DFT code, r²SCAN+rVV10 single point with density of states, 2 runs (10 atoms, 6×6×6 k-mesh, 12×12×12 k-mesh for the density of states): 55 to 77 s each on 16 vCPUs (Intel Xeon).", "Of these, the runs added for the analysis of the shells (methods run: r²SCAN+rVV10) used 15 vCPU-minutes.", "Of these, the runs added for the analysis of the band edges (methods run: r²SCAN+rVV10) used 21 vCPU-minutes.", "A calculation may also rest on runs that weren't added for it."]}}